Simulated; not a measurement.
{"material": "amorphous GeO₂", "defect": "S in place of O", "method": "These results are calculated by density functional theory, in the hybrid HSE06 unless a key names another functional. The film is modelled by 6 periodic cells, with no surface, which were chosen from 11 for a low energy and a wide gap. First the learned potential PET-MAD-S 1.6 quenched them from the melt at about 60 K/ps, with springs to keep hot anions from pairing. r²SCAN then aged each by keeping whichever of over 100 local disturbances lowered it, and r²SCAN+rVV10 relaxed it to zero stress. Plain r²SCAN then relaxed its atoms once more. Each site is a random O atom of a cell. The film only relaxes about the defect, and isn't melted or annealed with it, so an impurity that was there during growth may be bonded otherwise. Our plane-wave PAW DFT code relaxed each charge at fixed volume and spin, first in r²SCAN (500 eV) from distorted starts and from the neighbouring charges' structures, and then in HSE06 (450 eV) from the best of those, at the k-point (¼, ¼, ¼), with Γ too for the band edges. Spin–orbit coupling and zero-point motion are left out. Charged cells have Kumagai and Oba's correction, and vertical levels that of Gake et al., both in our own code, with the film's dielectric constants from perturbation theory in r²SCAN, at Γ in one to three of its cells.", "known_error": "In our tests, mostly on vacancies, H and main-group guests in oxides and nitrides, a site's thermodynamic level in HSE06 moved by 0.05 eV in VASP at the same structures (root mean square), by 0.2 in a cell four times as large, and by 0.2 with 60% more starts, which moved a mean of six sites by 0.1. Most hardly moved, and a few by 1 eV or more. Those starts moved HSE06's vertical levels by 0.4 eV, and formation energies in both HSE06 and r²SCAN by 0.2, apart from two sites in Si₃N₄. Where we compared them, HSE06's gaps of such cells lay from about 1.5 eV under measured ones (SiO₂ and AlN) to about 1 over (Nb₂O₅), so whether a level near an edge is in a real film's gap isn't settled.", "check_against_measurements": "In HSE06, eleven vertical levels in amorphous oxides were 0.9 eV from measured absorption, photoemission and detrapping energies (root mean square), which misses our bar of 0.6, though an absorption also has the attraction that these leave out. The error in a change was 1.2 eV, against 2.1 for predicting none. HSE06's thermodynamic levels in two silicate glasses failed against redox potentials in melts: under 80% of pairs were in order, and changes were worse than predicting none. A melt compensates each charge and these cells don't, and the errors follow the defect's charge, by about 1 eV for each unit.", "definitions": "A level is the Fermi level at which two relaxed charges are equal in energy, whatever barrier lies between them. A vertical level keeps the atoms of its first charge, and has no attraction between electron and hole. Each method's edges are its own highest filled and lowest empty levels of the same cell with nothing added. They can be tail states, and they and the film's own traps can lie on the miscoordinated atoms that a fast quench leaves. U is the level at which a charge gains an electron less that at which it loses one. It is given only at sites where every carrier is on or beside the defect, so its mean needn't be the difference of the mean levels. A carrier counts as spread if under about half of it lies in a sphere of 15 atoms' volume. So small a cell can't hold a shallow, hydrogen-like state. A state with no unpaired electron is spin-restricted. Each method has its own state of each charge, which is the lowest that it found, except that one with a spread carrier has to be 0.7 eV lower to count, and one with a carrier trapped elsewhere 0.5 eV. Charges that weren't tried can be lower, as the film itself can trap further carriers. A bond is any contact within 0.45 Å of the covalent radii's sum that no third atom bridges at over 80°. Formation energies have the Fermi level at the method's own valence edge, and exchange atoms with orthorhombic S₈ and O₂ molecules. They leave out what the glass itself gained, where undoing the defect shows a gain. An atom's spin or share is that in its Voronoi cell.", "charges_tried": ["+2", "+1", "0", "−1"], "site": "2 of 6", "place_angstrom": [3.33, 0.41, 8.34], "bonds_of_the_O_that_was_there_in_r2scan": "Ge at 1.73, Ge at 1.73 Å", "the_host_cells_atoms_by_number_of_bonds_in_r2scan": {"Ge": {"4": 36}, "O": {"2": 72}}, "structure_before_relaxing_made_from_the_r2scan_host": {"lattice_angstrom": [[11.994, -0.055, -0.457], [-0.064, 13.009, -0.021], [-0.457, 0.013, 11.754]], "positions_angstrom": {"Ge1": [7.3, 2.34, 7.74], "Ge2": [1.09, 11.44, 0.11], "Ge3": [5.47, 3.15, 1.85], "Ge4": [3.83, 7.28, 7.82], "Ge5": [9.53, 8.63, 2.75], "Ge6": [8.11, 8.25, 7.25], "Ge7": [3.83, 7.45, 4.79], "Ge8": [6.72, 4.62, 4.1], "Ge9": [0.98, 6.2, 7.11], "Ge10": [3.81, 0.71, 3.23], "Ge11": [1.48, 1.6, 10.77], "Ge12": [1.47, 12.85, 5.11], "Ge13": [7.43, 9.04, 10.18], "Ge14": [3.12, 9.73, 11.31], "Ge15": [3.67, 4.79, 3.41], "Ge16": [11.74, 3.31, 0.39], "Ge17": [9.01, 2.86, 5.45], "Ge18": [10.55, 12.72, -0.31], "Ge19": [7.4, 6.18, 11.47], "Ge20": [8.37, 11.04, 0.94], "Ge21": [4.8, 7.33, 10.65], "Ge22": [1.98, 1.33, 7.74], "Ge23": [4.63, 1.23, 11.28], "Ge24": [10.37, 5.74, 1.64], "Ge25": [10.98, 8.35, 5.73], "Ge26": [3.99, 10.48, 8.29], "Ge27": [5.05, 0.28, 8.36], "Ge28": [9.55, 2.2, 9.81], "Ge29": [11.16, 3.31, 3.51], "Ge30": [7.72, 5.34, 8.5], "Ge31": [1.89, 3.65, 5.6], "Ge32": [5.19, 11.58, 1.57], "Ge33": [1.78, 9.92, 6.02], "Ge34": [0.87, 13.34, 2.28], "Ge35": [10.55, 4.41, 7.74], "Ge36": [6.94, 7.78, 4.35], "O37": [7.86, 2.24, 9.4], "O38": [2.5, 1.13, 2.12], "O39": [5.7, 6.48, 11.89], "O40": [-1.41, 2.97, 9.07], "O41": [10.24, 8.97, 4.3], "O42": [6.8, 4.12, 2.42], "O43": [7.4, 3.29, 4.96], "O44": [4.49, 12.12, 3.08], "O45": [7.03, 4.07, 7.52], "O46": [4.67, 12.85, 0.51], "O47": [6.0, 2.44, 0.37], "O48": [1.86, 9.96, -0.32], "O49": [9.89, 4.22, 6.12], "O50": [8.22, 7.65, 10.91], "O51": [9.85, 2.27, 4.05], "O52": [0.22, 9.52, 6.7], "O53": [7.82, 8.27, 2.91], "O54": [1.02, 1.81, 9.09], "O55": [7.39, 8.74, 5.74], "O56": [11.37, 11.22, -0.68], "O57": [2.59, 8.61, 5.21], "O58": [0.21, 3.27, 5.37], "O59": [2.58, 3.56, 4.01], "O60": [3.15, 2.06, 10.89], "O61": [9.46, 5.46, 8.6], "O62": [4.46, 10.11, 1.01], "O63": [5.26, 8.08, 3.99], "O64": [5.27, 11.62, 7.91], "O65": [11.98, 2.78, 2.06], "O66": [4.09, 4.27, 1.8], "O67": [0.99, 0.32, 6.7], "O68": [3.06, 6.42, 3.59], "O69": [5.6, 0.65, 9.97], "O70": [11.61, 5.08, 0.57], "O71": [0.65, 2.89, 11.63], "O72": [2.58, 10.77, 7.31], "O73": [4.51, 8.89, 7.85], "O74": [4.41, 6.71, 6.28], "O75": [2.59, 2.71, 6.87], "O76": [0.31, 13.44, 3.92], "O77": [5.04, 4.74, 4.51], "O78": [6.9, 11.31, 1.81], "O79": [9.74, 2.93, 11.39], "O80": [2.06, 7.32, 7.94], "O81": [3.62, 10.73, 9.97], "O82": [7.93, 9.41, 8.55], "O83": [9.83, 8.08, 7.01], "O84": [5.72, 8.79, 10.31], "O85": [9.55, 10.11, 1.82], "O86": [4.5, 6.4, 9.18], "O87": [2.08, 5.3, 6.12], "O88": [3.26, 7.99, 11.12], "O89": [7.21, 6.86, 7.81], "O90": [7.19, 5.08, 10.13], "O91": [11.65, 13.74, 0.64], "O92": [10.46, 4.89, 3.18], "O93": [1.53, 11.14, 4.8], "O94": [1.25, 11.67, 1.85], "O95": [-2.0, 0.58, 10.39], "O96": [11.81, 6.82, 5.54], "O97": [8.61, 1.74, 6.73], "O98": [5.07, 1.9, 3.04], "O99": [8.75, 5.49, 1.02], "O100": [12.15, 5.08, 7.77], "O101": [1.73, 12.87, -0.7], "O102": [9.11, 12.6, 0.67], "O103": [3.1, 0.61, 4.83], "O104": [7.48, 6.12, 4.56], "O105": [7.74, 10.5, 11.05], "O106": [5.89, 1.41, 7.34], "O107": [10.54, 7.45, 1.95], "S108": [3.33, 0.41, 8.34]}}, "gap_in_hse06_ev": 5.3, "gap_in_r2scan_ev": 4.03, "levels": [{"charges": "+2/+1", "above_valence_edge_in_hse06_ev": 2.44, "below_conduction_edge_in_hse06_ev": 2.86, "above_valence_edge_in_r2scan_ev": 1.42}, {"charges": "+1/0", "above_valence_edge_in_hse06_ev": 1.62, "below_conduction_edge_in_hse06_ev": 3.68, "above_valence_edge_in_r2scan_ev": 0.83}, {"charges": "0/−1", "above_valence_edge_in_hse06_ev": 5.86, "below_conduction_edge_in_hse06_ev": -0.56, "above_valence_edge_in_r2scan_ev": 4.79, "notes_on_hse06": ["Here it lies above the conduction edge, so charge −1 is at best metastable."]}, {"charges": "+2/0", "above_valence_edge_in_hse06_ev": 2.03, "below_conduction_edge_in_hse06_ev": 3.27, "above_valence_edge_in_r2scan_ev": 1.12}], "vertical_levels": [{"from_charge": "+1", "to_charge": "+2", "above_valence_edge_in_hse06_ev": -0.89, "below_conduction_edge_in_hse06_ev": 6.2, "notes_on_hse06": ["Here it lies within the valence band."]}, {"from_charge": "+1", "to_charge": "0", "above_valence_edge_in_hse06_ev": 2.98, "below_conduction_edge_in_hse06_ev": 2.32}, {"from_charge": "0", "to_charge": "+1", "above_valence_edge_in_hse06_ev": 0.47, "below_conduction_edge_in_hse06_ev": 4.84}, {"from_charge": "−1", "to_charge": "0", "above_valence_edge_in_hse06_ev": 3.57, "below_conduction_edge_in_hse06_ev": 1.73}], "u_by_charge_in_hse06_ev": {"+1": -0.82, "0": 4.24}, "states_in_hse06": [{"charge": "+2", "unpaired_electrons": 0, "carriers": "on or beside the defect", "lowest_of_the_charges_tried_at_fermi_levels": "below 2.03 eV", "formation_energy_in_r2scan_ev": 1.24, "correction_included_in_hse06_ev": 1.25, "bonds_of_the_added_S": "O at 1.62, Ge at 2.27, Ge at 2.30 Å", "new_bonds_between_anions": ["O60–S108 at 1.62 Å"], "unpaired_electrons_tried_in_either_method": [0, 2], "starts": {"HSE06": 1, "r²SCAN": 15}, "largest_force_ev_per_angstrom": 0.018, "relaxed_positions_of_atoms_that_moved_over_0.15_angstrom": {"Ge2": [1.02, 11.39, -0.03], "Ge5": [9.56, 8.82, 2.81], "Ge11": [0.23, 1.43, 10.57], "Ge16": [11.61, 3.48, 0.45], "Ge22": [1.72, 1.47, 7.7], "Ge23": [4.82, 1.05, 11.24], "Ge24": [10.37, 5.9, 1.72], "Ge25": [10.98, 8.51, 5.82], "Ge26": [4.11, 10.32, 8.28], "Ge27": [5.35, 0.08, 8.44], "Ge28": [9.38, 2.45, 10.0], "O37": [7.84, 1.98, 9.42], "O39": [5.72, 6.31, 11.8], "O40": [-1.62, 3.26, 9.29], "O41": [10.3, 9.12, 4.35], "O45": [7.15, 4.05, 7.63], "O47": [5.77, 2.51, 0.2], "O48": [1.87, 10.01, -0.57], "O53": [7.85, 8.46, 2.94], "O54": [0.61, 1.91, 8.95], "O60": [3.41, 1.47, 10.17], "O61": [9.5, 5.75, 8.34], "O64": [5.38, 11.48, 7.84], "O69": [5.9, 0.29, 10.09], "O70": [11.53, 5.23, 0.57], "O71": [0.34, 2.88, 11.54], "O73": [4.6, 8.75, 7.8], "O75": [2.47, 2.8, 6.91], "O76": [0.37, 13.3, 3.9], "O79": [9.55, 3.01, 11.62], "O81": [3.78, 10.6, 9.96], "O83": [9.79, 8.38, 7.08], "O85": [9.55, 10.29, 1.86], "O87": [1.96, 5.38, 6.01], "O90": [7.53, 5.0, 10.16], "O91": [11.62, 13.66, 0.77], "O92": [10.55, 5.01, 3.22], "O93": [1.71, 11.12, 4.82], "O94": [1.29, 11.59, 1.68], "O95": [-1.6, 0.94, 10.58], "O96": [11.7, 6.93, 5.71], "O99": [8.74, 5.61, 1.14], "O101": [1.45, 12.95, -0.84], "O102": [8.97, 12.66, 0.47], "O104": [7.51, 6.17, 4.36], "O107": [10.53, 7.61, 2.0], "S108": [3.15, 0.34, 9.04]}}, {"charge": "+1", "unpaired_electrons": 1, "carriers": "on or beside the defect", "formation_energy_in_r2scan_ev": 2.66, "correction_included_in_hse06_ev": 0.37, "bonds_of_the_added_S": "Ge at 2.23, Ge at 2.25 Å", "atoms_with_most_spin": [{"atom": "S108", "spin": 0.7}, {"atom": "O60", "spin": 0.15, "from_the_added_atom_angstrom": 2.6, "bonds": "Ge at 1.76, Ge at 1.78 Å"}], "unpaired_electrons_tried_in_either_method": [1], "starts": {"HSE06": 1, "r²SCAN": 13}, "largest_force_ev_per_angstrom": 0.037, "relaxed_positions_of_atoms_that_moved_over_0.15_angstrom": {"Ge22": [1.71, 1.49, 7.67], "Ge25": [11.03, 8.47, 5.82], "Ge26": [4.19, 10.29, 8.31], "Ge27": [5.29, 0.12, 8.46], "O52": [0.33, 9.58, 6.78], "O54": [0.89, 1.93, 9.11], "O60": [3.17, 1.8, 10.57], "O64": [5.47, 11.47, 7.98], "O67": [0.84, 0.41, 6.63], "O69": [5.71, 0.51, 10.09], "O72": [2.83, 10.75, 7.3], "O73": [4.61, 8.72, 7.79], "O81": [3.76, 10.56, 9.97], "O83": [9.87, 8.29, 7.1], "O87": [1.97, 5.36, 6.0], "O96": [11.76, 6.9, 5.67], "O105": [7.63, 10.45, 11.15], "S108": [3.05, 0.0, 8.66]}}, {"charge": "0", "unpaired_electrons": 0, "lowest_of_the_charges_tried_at_fermi_levels": "above 2.03 eV", "formation_energy_in_r2scan_ev": 3.49, "bonds_of_the_added_S": "Ge at 2.15, Ge at 2.16 Å", "unpaired_electrons_tried_in_either_method": [0], "starts": {"HSE06": 1, "r²SCAN": 10}, "largest_force_ev_per_angstrom": 0.02, "relaxed_positions_of_atoms_that_moved_over_0.15_angstrom": {"Ge22": [1.85, 1.48, 7.72], "Ge26": [4.18, 10.35, 8.24], "Ge27": [5.22, 0.16, 8.44], "O54": [1.02, 2.07, 9.13], "O64": [5.49, 11.5, 7.98], "O67": [0.84, 0.52, 6.65], "O69": [5.73, 0.62, 10.05], "O72": [2.83, 10.61, 7.17], "O73": [4.68, 8.75, 7.82], "O81": [3.74, 10.55, 9.91], "O83": [9.84, 8.23, 7.07], "O101": [1.61, 13.0, -0.71], "S108": [3.08, 0.01, 8.69]}}, {"charge": "−1", "unpaired_electrons": 1, "carriers": "on or beside the defect", "formation_energy_in_r2scan_ev": 8.28, "correction_included_in_hse06_ev": 0.18, "bonds_of_the_added_S": "Ge at 2.12, Ge at 2.43 Å", "atoms_with_most_spin": [{"atom": "Ge27", "spin": 0.45, "from_the_added_atom_angstrom": 2.4, "bonds": "O at 1.81, O at 1.83, O at 1.84, S at 2.43 Å"}, {"atom": "S108", "spin": 0.24}, {"atom": "O106", "spin": 0.12, "from_the_added_atom_angstrom": 4.2, "bonds": "Ge at 1.71, Ge at 1.81 Å"}], "unpaired_electrons_tried_in_either_method": [1], "starts": {"HSE06": 1, "r²SCAN": 12}, "largest_force_ev_per_angstrom": 0.017, "relaxed_positions_of_atoms_that_moved_over_0.15_angstrom": {"Ge1": [7.49, 2.2, 7.77], "Ge14": [3.01, 9.58, 11.27], "Ge16": [11.76, 3.47, 0.42], "Ge17": [9.14, 3.03, 5.5], "Ge22": [1.75, 1.18, 7.87], "Ge23": [4.62, 1.33, 11.03], "Ge26": [4.1, 10.41, 8.17], "Ge27": [5.0, 0.33, 8.02], "Ge28": [9.68, 2.31, 9.86], "Ge29": [11.25, 3.52, 3.53], "Ge31": [1.93, 3.59, 5.77], "Ge32": [5.19, 11.64, 1.29], "Ge35": [10.55, 4.63, 7.82], "O37": [8.01, 2.2, 9.43], "O40": [-1.33, 3.2, 9.16], "O44": [4.42, 12.15, 2.76], "O45": [7.07, 3.92, 7.58], "O46": [4.94, 12.73, -0.02], "O49": [9.95, 4.44, 6.19], "O51": [9.93, 2.5, 4.05], "O54": [0.87, 1.94, 9.18], "O57": [2.56, 8.59, 4.98], "O58": [0.23, 3.47, 5.42], "O59": [2.68, 3.48, 4.21], "O60": [3.08, 2.15, 11.09], "O61": [9.37, 5.55, 8.69], "O62": [4.46, 10.15, 0.81], "O64": [5.4, 11.56, 8.18], "O65": [12.05, 2.98, 2.09], "O67": [0.8, 0.32, 6.66], "O69": [5.47, 1.24, 9.54], "O70": [11.62, 5.23, 0.54], "O72": [2.91, 10.72, 6.92], "O73": [4.73, 8.85, 7.69], "O75": [2.51, 2.48, 6.95], "O80": [2.16, 7.45, 7.86], "O81": [3.27, 10.12, 9.67], "O82": [7.94, 9.26, 8.52], "O85": [9.53, 10.27, 1.86], "O87": [2.18, 5.17, 6.43], "O88": [3.23, 7.84, 11.32], "O89": [7.17, 6.73, 7.67], "O91": [11.46, 13.79, 0.85], "O92": [10.56, 5.1, 3.17], "O93": [1.33, 11.12, 4.78], "O95": [-1.76, 0.72, 10.43], "O97": [8.94, 1.89, 6.79], "O100": [12.1, 5.41, 7.92], "O101": [1.52, 13.03, -0.39], "O102": [9.0, 12.64, 0.46], "O103": [3.09, 0.43, 4.81], "O104": [7.51, 6.12, 4.36], "O106": [6.42, 1.02, 7.13], "O107": [10.49, 7.6, 1.83], "S108": [2.86, -0.21, 9.02]}}]}